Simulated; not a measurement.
{"formula": "HfV4Mo5", "space_group": "P4/mmm", "property": "electric field gradients and quadrupole couplings", "method": {"name": "r²SCAN", "program": "dft", "known_error": "In our tests on 74 crystals, 83 quadrupole couplings of various elements lay typically 10% from the measured ones, and within 25% four times in five, though small ones can be far off."}, "notes": ["The gradients are for atoms at rest. Vzz is the tensor's principal value of largest size. A coupling is the size of eQVzz/h, for the isotope's tabulated quadrupole moment Q (Stone, IAEA, INDC(NDS)-0833, 2021). A site's number counts its element's sites in the structure's order.", "Spin–orbit coupling is left out, which can move the gradients at and beside Hf. In our tests it moved some heavy elements' by next to nothing, and Bi's in Bi₂Se₃ by over half."], "caution": "Some of these results are doubtful; see the notes after them.", "structure": {"cell": {"a": 3.091, "c": 15.749}, "sites": [["Hf", "1a", 0, 0, 0], ["V", "2g", 0, 0, 0.2094], ["V", "2g", 0, 0, 0.4038], ["Mo", "1d", 0.5, 0.5, 0.5], ["Mo", "2h", 0.5, 0.5, 0.1168], ["Mo", "2h", 0.5, 0.5, 0.3076]], "relaxed_in": "r²SCAN", "starting_structure": "a calculated one from the Alexandria database"}, "values": {"sites": {"Hf": {"Vzz_1e21_V_per_m2": -2.85, "asymmetry": 0.0, "isotope": "177Hf", "quadrupole_coupling_size_MHz": 232, "highest_NQR_line_MHz": 49.7}, "V1": {"Vzz_1e21_V_per_m2": 0.01}, "V2": {"Vzz_1e21_V_per_m2": -0.28, "asymmetry": 0.0, "Vzz_axis": "along c", "isotope": "51V", "quadrupole_coupling_size_MHz": 0.358, "highest_NQR_line_MHz": 0.077}, "Mo1": {"Vzz_1e21_V_per_m2": -0.29, "asymmetry": 0.0, "isotope": "95Mo", "quadrupole_coupling_size_MHz": 0.152, "highest_NQR_line_MHz": 0.046}, "Mo2": {"Vzz_1e21_V_per_m2": 4.67, "asymmetry": 0.0, "isotope": "95Mo", "quadrupole_coupling_size_MHz": 2.49, "highest_NQR_line_MHz": 0.746}, "Mo3": {"Vzz_1e21_V_per_m2": -1.23, "asymmetry": 0.0, "isotope": "95Mo", "quadrupole_coupling_size_MHz": 0.656, "highest_NQR_line_MHz": 0.197}}}, "ground_state": {"method": "r²SCAN", "program": "dft", "energy_above_hull_meV_per_atom": 75, "magnetic_order": "none"}, "notes_on_the_results": {"notes": ["At V1, a coarser mesh of k-points changes the gradient by 42%.", "By Löwdin's projections, V1's d orbitals hold 3.91 electrons, and dxy + dx²−y² − (dxz + dyz)/2 − dz² is −0.01, with z along the axis of Vzz; V2's d orbitals hold 3.91 electrons, and dxy + dx²−y² − (dxz + dyz)/2 − dz² is 0.00, with z along the axis of Vzz. These counts move charge from anions to cations, so they compare only between sites with like neighbours, and to about 0.03 electron. A positive imbalance makes Vzz more positive, but uneven p orbitals, which aren't counted, often outweigh it.", "At Hf, Mo1, Mo2 and Mo3, a coarser mesh of k-points may change the gradient by up to a quarter, or by 0.04 × 10²¹ V/m² where it is small.", "At V1 the asymmetry comes out as 0.00, with Vzz along c, and 51V's coupling and highest NQR line as 0.016 and 0.003 MHz. Only Vzz is given as a value, and it shows only that the gradient is near zero, since in a metal so small a one may be mostly the k-mesh's noise."]}, "run_times": {"this_property": ["r²SCAN single point with electric field gradients, 2 runs (10 atoms): 18 s (1,350 k-points) and 23 s (2,646 k-points) on 16 vCPUs (AMD EPYC).", "r²SCAN single point (10 atoms, 576 k-points): 28 s on 4 vCPUs (AMD EPYC).", "Together these used 13 vCPU-minutes."]}}